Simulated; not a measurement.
{"formula": "In3SeF7", "space_group": "P3m1", "property": "lattice thermal conductivity", "of": {"temperature_K": 300}, "method": {"name": "the phonons' Boltzmann equation with three-phonon, four-phonon and isotope scattering, and wave-like tunnelling between branches, on forces from r²SCAN+rVV10", "program": "The DFT code, phono3py 4.13 and FourPhonon 1.3, with our own scripts for the force constants", "known_error": "Our test against measurement left out runs that failed such a check."}, "notes": ["The crystal is taken as perfectly ordered, and any mixing of its elements on one kind of site, as in a solid solution, would usually lower the conductivity, and greatly if their masses differ widely.", "An element's sites are numbered in the order in which the structure lists them.", "Wavevectors q are in the reciprocal axes of the conventional cell.", "The remaining notes are on the crystal's structure and ground state.", "The gap of a halide in r²SCAN+rVV10 is typically 25 to 35% too narrow, by our tests."], "caution": "Some of these results are doubtful; see the notes after them.", "values": {"conductivity_W_per_m_K": null}, "structure": {"cell": {"a": 6.814, "c": 5.673}, "sites": [["In", "3d", 0.1623, 0.8377, 0], ["Se", "1a", 0, 0, 0.3099], ["F", "1b", "1/3", "2/3", 0.8115], ["F", "3d", 0.4823, 0.5177, 0.1498], ["F", "3d", 0.8566, 0.1434, 0.8036]], "relaxed_in": "r²SCAN+rVV10", "starting_structure": "a calculated one from the Alexandria database"}, "ground_state": {"method": "r²SCAN+rVV10", "program": "dft", "energy_above_hull_meV_per_atom": 141, "magnetic_order": "none"}, "notes_on_the_results": {"notes": ["The conductivity isn't settled, since much of the heat would pass by tunnelling between modes, which this method overestimates in a crystal of weakly bound layers, chains or molecules.", "The solution itself came to 1.16 W/(m K), as a mean over directions. That and the figures below may be far off, and count as no values. The force constants were fitted to the forces in 128 randomly displaced supercells, with Born charges found by perturbation theory with r²SCAN.", "By direction, the solution came to 1.57 W/(m K) in the plane of a and b, and 0.34 along c. The lowest isn't settled, since much of it is tunnelling between modes, which this method overestimates across weakly bound layers or chains.", "The heat capacity is 1.75 MJ/(m³ K). In displacements as large as classical thermal motion's, the cubic forces are 21% of the harmonic ones. The strongest bonds set that figure, which says little of a loosely held atom. Over all the modes, most of which carry little heat, the phonons' widths are on average 7.9% of their frequencies, and would be 4.9% without four-phonon scattering. Four-phonon collisions make 27% of the scattering of those that carry the heat.", "Half of the heat is carried by phonons below 29 cm⁻¹, and nine tenths below 71, in a spectrum that reaches 518 and whose widest gap runs from 307 to 344. Half is carried by free paths of over 11 nm, in modes that hold 1.2% of the heat capacity. Half is carried by phonons that are faster than 2.4 km/s, and half by those that live longer than 4.5 ps. These medians follow whichever modes still carry the heat, so more scattering can raise them.", "By frequency, in steps of 20 cm⁻¹ from zero, the shares of the heat are 19, 52, 14, 8, 1, 1 and 1%, with 5% above 140. By branch, counted from the lowest at each wavevector, the first 6 carry 15, 36, 25, 4, 11 and 3%, and the other 27 together 6%.", "These are the 8 modes with the largest shares of the heat on this mesh of 891 wavevectors, each with its number of equivalent wavevectors, its frequency, speed and lifetime, and their joint share: branch 3 at q = (1/9, 0, 0), ×6, 27 cm⁻¹, 4.2 km/s, 9.2 ps, 4.0%; branch 3 at q = (0, 1/9, 1/11), ×6, 27 cm⁻¹, 4.2 km/s, 8.8 ps, 3.1%; branch 3 at q = (1/9, 0, 1/11), ×6, 27 cm⁻¹, 4.1 km/s, 8.7 ps, 3.1%; branch 3 at q = (1/9, 0, 2/11), ×6, 27 cm⁻¹, 4.0 km/s, 8.6 ps, 2.3%; branch 3 at q = (0, 1/9, 2/11), ×6, 28 cm⁻¹, 4.0 km/s, 8.2 ps, 2.2%; branch 2 at q = (1/9, 0, 0), ×6, 14 cm⁻¹, 1.9 km/s, 23 ps, 2.2%; branch 2 at q = (0, 1/9, 1/11), ×6, 14 cm⁻¹, 1.9 km/s, 25 ps, 1.8%; branch 2 at q = (1/9, 0, 1/11), ×6, 15 cm⁻¹, 1.9 km/s, 20 ps, 1.6%. The modes nearest Γ also stand for the longer waves that the mesh misses, so their shares, and those of the lowest frequencies, depend on the mesh. The four-phonon rates are sampled at random, so the lifetime and share of a mode that is scattered mostly that way can be far off.", "It would be 39% higher without four-phonon scattering, the same with one isotope of each element, and 1% lower by relaxation times, which treat every collision as resisting the flow. Tunnelling between modes gives 21% of it, or 0.24 W/(m K), which is left out of the shares of the heat above. Our own correction for the longest sound waves, which phono3py's mesh samples poorly, gives 7% of the conductivity. In grains of 100 nm, whose walls scatter every phonon, it is 1.02 W/(m K), or 88% as much. That includes 0.24 W/(m K) of tunnelling, which was calculated again with the walls' scattering added to the modes' widths. Of the heat in those grains, tunnelling aside, half is carried below 32 cm⁻¹ and nine tenths below 72, and the lowest three branches carry 72%. Tunnelling isn't calculated again for the mean values without four-phonon scattering and with one isotope of each element, but is held at 0.24 W/(m K).", "By the fitted force constants, the lowest optical mode at Γ is 51 cm⁻¹, moving the atoms mostly perpendicular to c, with 85% of its kinetic energy on In and 15% on F; and the lowest mode of the waves that double the cell, at A, is 10 cm⁻¹, moving the atoms mostly perpendicular to c, with 62% of its kinetic energy on In, 23% on F (11% on F2) and 15% on Se. Under 40 cm⁻¹ the fit can be off by tens of cm⁻¹, and can hide a weak instability. A mode can be low because its atoms are heavy, so these shares needn't show which atom is held most loosely.", "At 300 K its phonons are strongly damped. Heat then also shifts their frequencies, which is left out, and can change the value by a third or more.", "In its harmonic spectrum, by frozen waves, a mode at Γ or on the zone's boundary is too soft, beside the calculation's noise, to be sure of its frequency or that it's real."]}, "run_times": {"this_property": ["Drawing of randomly displaced supercells: 1 s on 4 vCPUs (Intel Xeon).", "r²SCAN+rVV10 single point, 76 runs: from 8 s (33 atoms, 4 k-points) to 25 s (33 atoms, 2×2×2 k-mesh) on 4 vCPUs, summing to 18 min.", "r²SCAN+rVV10 single point, 56 runs: from 4 s (55 atoms, 3 k-points) to 27 s (55 atoms, 6 k-points) on 16 vCPUs, summing to 9.0 min.", "r²SCAN DFPT permittivity and Born charges with their ground state (11 atoms, 48 k-points, further k-points of its own for the field's response): 11 s on 16 vCPUs (AMD EPYC).", "phono3py and FourPhonon, phonon Boltzmann transport with three-phonon scattering and randomly sampled four-phonon processes, after a fit of force constants to given forces (11 atoms, 891 three-phonon q-points): 4.5 min on 16 vCPUs (Intel Xeon).", "Together these used 4.9 vCPU-hours."]}}